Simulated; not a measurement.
{"formula": "Cr19S30", "space_group": "P-1", "property": "orbital make-up of the electronic states", "method": {"name": "r²SCAN, with Löwdin's projections of the states", "program": "our DFT code", "known_error": "In our tests on 61 crystals, our DFT code and VASP agreed within 0.05 eV on a centre and 1 point on a share nine times in ten, but another choice of orbitals often changes a share by 10 to 60% of itself, and typically moves a centre by 0.1 eV, or by 0.3 for an early metal's d and 0.7 for a metal's p."}, "notes": ["Our DFT code projects the states on free atoms' orbitals, made orthogonal by Löwdin's method, and our own script averages over energy, so counts and shares are approximate.", "A shell's centre is the mean energy of the middle 80% of its filled states, over all its element's atoms, and its marks are the means around their 10% and 90% points. Its count includes its share of the bonds, so a formally empty shell has one too.", "Energies are from the Fermi level, and states are counted down to −17 eV. A shell may have gaps between its marks, so its centre is a mean and needn't be a level. Weight in a distant band can pull a mark far out, and the centre too.", "Densities of states are of both spins, and are converged to about 5%, except beside narrow peaks and in dips. Those at the Fermi level are averaged over about 0.1 eV, so beside a steep edge they take in its tail.", "The rest of the states lies in shells that aren't named, such as most elements' outer s, or in no orbital, as between the atoms. Most metals' empty p shells aren't projected on, so their neighbours' counts and shares take in part of that weight.", "The remaining notes are on the crystal's structure and ground state.", "Without a U, r²SCAN can turn an insulating sulfide or selenide with moments into a metal, as r²SCAN did GaV₄S₈ in our tests, though most such metals had no gap in HSE06 either.", "r²SCAN can give a metal moments that are too large, or that the real one lacks, and can choose the wrong order.", "r²SCAN's large moments on Cr made several metals' volumes over 5% too large in our tests."], "caution": "The crystal's structure or ground state is in some doubt; see the notes after the results.", "structure": {"cell": {"a": 8.88, "b": 10.379, "c": 10.716, "alpha": 80.77, "beta": 72.5, "gamma": 67.23}, "sites": [["Cr", "1a", 0, 0, 0], ["Cr", "2i", 0.0246, 0.3229, 0.9828], ["Cr", "2i", 0.1007, 0.1965, 0.599], ["Cr", "2i", 0.2025, 0.3982, 0.2002], ["Cr", "2i", 0.207, 0.0649, 0.1933], ["Cr", "2i", 0.2256, 0.7293, 0.1881], ["Cr", "2i", 0.2951, 0.6019, 0.8016], ["Cr", "2i", 0.3804, 0.4707, 0.414], ["Cr", "2i", 0.4015, 0.7999, 0.3959], ["Cr", "2i", 0.4215, 0.1304, 0.3817], ["S", "2i", 0.0003, 0.0449, 0.7731], ["S", "2i", 0.0033, 0.3647, 0.7645], ["S", "2i", 0.0073, 0.6999, 0.7829], ["S", "2i", 0.1851, 0.7059, 0.4235], ["S", "2i", 0.1913, 0.3545, 0.4294], ["S", "2i", 0.2022, 0.034, 0.4262], ["S", "2i", 0.2069, 0.4446, 0.9722], ["S", "2i", 0.2051, 0.7664, 0.9676], ["S", "2i", 0.2153, 0.095, 0.9702], ["S", "2i", 0.3849, 0.1036, 0.6236], ["S", "2i", 0.3915, 0.7537, 0.6278], ["S", "2i", 0.3957, 0.4348, 0.6345], ["S", "2i", 0.4062, 0.1716, 0.1653], ["S", "2i", 0.4156, 0.8396, 0.1711], ["S", "2i", 0.4161, 0.494, 0.1792]], "relaxed_in": "r²SCAN", "starting_structure": "a calculated one from the Materials Project"}, "values": {"filled_shells": {"Cr 3d": {"electrons_per_atom": 4.7, "centre_eV": -2.3, "lower_mark_eV": -5.6, "upper_mark_eV": -0.6}, "S 3p": {"electrons_per_atom": 4.6, "centre_eV": -3.07, "lower_mark_eV": -5.1, "upper_mark_eV": -0.9}}, "states_at_the_fermi_level_per_eV_per_atom": 0.28, "mean_states_per_eV_per_atom_in_ranges_from_the_fermi_level": {"−1.5 to 0 eV": 0.79, "−0.3 to 0 eV": 0.43, "0 to 0.3 eV": 0.15, "0 to 1.5 eV": 0.15}, "shares_at_the_fermi_level_percent": {"S 3p": 62, "Cr 3d": 34, "the rest": 3}, "states_at_the_fermi_level_per_eV_per_atom_of_its_element": {"Cr 3d": 0.25, "S 3p": 0.29}}, "ground_state": {"method": "r²SCAN", "program": "our DFT code", "energy_above_hull_meV_per_atom": 31, "magnetic_order": "ferromagnetic", "kind_of_order_is_decided_in_this_method": false}, "notes_on_the_results": {"notes": ["Within 1.5 eV of the Fermi level the density of states, per eV and atom and averaged over about 0.1 eV, is highest (1.00) at −1.10 eV. Within 1.5 eV of the Fermi level it is lowest (0.005) at +0.65 eV.", "The remaining notes are on the crystal's structure and ground state.", "The magnetic order is undecided, since the lowest states are too close to rank with confidence."]}, "run_times": {"this_property": ["Our DFT code, r²SCAN single point with density of states (49 atoms, 80 k-points, 441-point k-mesh for the density of states, spin-polarised): 20 min on 16 vCPUs (AMD EPYC)."]}}